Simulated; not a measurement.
{"formula": "Rb2KTlI4", "space_group": "P2/m", "property": "band gap", "method": {"name": "HSE06, without phonons or spin–orbit coupling, but for the values that name the coupling", "program": "dft", "known_error": "In our tests on ten halides of Tl or Pb, HSE06 without spin–orbit coupling missed the measured gap by 0.3 eV on average, either way."}, "notes": ["The change that spin–orbit coupling makes to the gap is from HSE06 made self-consistent with it.", "In our tests on five halides of Tl or Pb, HSE06's gap with the coupling was 0.4 to 1.0 eV narrower than the measured one.", "Coordinates of k are in the reciprocal axes of the conventional cell."], "values": {"band_gap_eV": 4.24, "gap_type": "indirect", "valence_top_at": "zone-boundary point k = (0, 0, 0.5)", "conduction_bottom_at": "zone-boundary point k = (0.5, 0, 0)", "least_direct_gap_eV": 4.28, "least_direct_gap_at": "zone-boundary point k = (0, 0, 0.5)", "band_gap_with_spin_orbit_eV": 3.87, "gap_type_with_spin_orbit": "indirect, but nearly direct", "least_direct_gap_with_spin_orbit_eV": 3.89}, "structure": {"cell": {"a": 8.747, "b": 5.044, "c": 8.756, "beta": 109.39}, "sites": [["Rb", "1a", 0, 0, 0], ["Rb", "1f", 0, 0.5, 0.5], ["K", "1e", 0.5, 0.5, 0], ["Tl", "1g", 0.5, 0, 0.5], ["I", "2m", 0.2622, 0, 0.7542], ["I", "2n", 0.2618, 0.5, 0.2535]], "relaxed_in": "r²SCAN+rVV10", "starting_structure": "a calculated one from the Alexandria database"}, "ground_state": {"method": "r²SCAN+rVV10", "program": "dft", "energy_above_hull_meV_per_atom": 9, "band_gap_eV": 3.83, "band_gap_with_spin_orbit_eV": 3.44, "magnetic_order": "none"}, "run_times": {"this_property": ["HSE06 single point with band energies, 2 runs (8 atoms): 9 s (12 k-points, bands at 2 k-points) and 19 s (18 k-points, bands at 7 k-points) on 16 vCPUs.", "HSE06+SOC single point with band energies (8 atoms, 12 k-points, bands at 2 k-points): 38 s on 16 vCPUs (AMD EPYC).", "Together these used 18 vCPU-minutes."]}}